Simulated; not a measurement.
{"formula": "Ba2MgAg3In4", "space_group": "P-4m2", "property": "relaxed structure and formation energy", "method": {"name": "r²SCAN", "program": "dft", "known_error": "On alloys and other crystals with few anions or none in our tests, it missed measured formation enthalpies by 0.05 eV per atom and volumes by 1.5% on average. Its competing phases and elements may have used any of our builds. Put on one zero, their energies agreed within 0.13 meV per atom in nine of ten, but about one magnetic run in fifty ended in another state."}, "notes": ["A learned potential took the relaxation's first steps, and DFT finished it. No distortion of lower symmetry was looked for, except any that an order of spins or orbitals brings, so the crystal may be unstable against one.", "The hull is built from a list of measured and predicted phases of these elements, in the same method. Most of those were relaxed by a learned potential and then loosely by DFT, which in a few left the potential's cell as it was.", "In our tests the cohesive energies of 22 transition metals missed by 0.4 eV per atom on average, and a compound carries its elements' errors in proportion.", "The states at the Fermi level are averaged over about 0.1 eV.", "A label such as Ag1 counts that element's sites, in the structure's order.", "The formation energy is relative to bcc Ba, hcp Mg, fcc Ag and tetragonal In.", "Our list of phases has no other structure of this formula, so none was compared."], "values": {"formation_energy_eV_per_atom": -0.359, "energy_above_hull_meV_per_atom": 87, "cohesive_energy_eV_per_atom": 2.76, "band_gap_eV": 0.0, "states_at_fermi_level_per_eV_per_atom": 0.61, "unenhanced_sommerfeld_coefficient_mJ_per_K2_per_mol_of_atoms": 1.44, "density_g_per_cm3": 6.53, "volume_Å3_per_atom": 27.52, "magnetic_order": "none", "dimensions_of_bonding": 3, "is_polar": false, "nearest_neighbours_Å": {"Ag–In": 2.83, "Mg–In": 2.89, "Ba–Ag": 3.65}, "neighbours": {"Ba": "6 Ag (4 at 3.65 and 2 at 3.88 Å), 8 In (4 at 3.66 and 4 at 3.82 Å) and 2 Mg at 3.88 Å", "Mg": "4 In at 2.89 Å, 4 Ag at 3.37 Å and 4 Ba at 3.88 Å [distorted cuboctahedron]", "Ag1": "4 In at 2.89 Å, 4 Mg at 3.37 Å and 4 Ba at 3.88 Å [distorted cuboctahedron]", "Ag2": "5 In (1 at 2.83 and 4 at 2.87 Å) and 4 Ba at 3.65 Å", "In1 and In2": "4 Ag at 2.87 Å, 4 In at 3.37 Å and 4 Ba at 3.82 Å [distorted cuboctahedron]", "In3": "3 Ag (1 at 2.83 and 2 at 2.89 Å), 2 Mg at 2.89 Å and 4 Ba at 3.66 Å"}, "lowest_mixture_of_other_formulas": [{"formula": "BaIn2", "space_group": "Imma", "share_of_atoms": 0.6, "formation_energy_eV_per_atom": -0.655, "structure_is_from": "the Materials Project"}, {"formula": "MgAg3", "space_group": "Cmcm", "share_of_atoms": 0.4, "formation_energy_eV_per_atom": -0.13, "structure_is_by_analogy": true}], "energy_above_that_mixture_meV_per_atom": 87}, "structure": {"cell": {"a": 4.768, "c": 12.105}, "sites": [["Ba", "2g", 0, 0.5, 0.253], ["Mg", "1a", 0, 0, 0], ["Ag", "1b", 0.5, 0.5, 0], ["Ag", "2g", 0, 0.5, 0.6319], ["In", "1c", 0.5, 0.5, 0.5], ["In", "1d", 0, 0, 0.5], ["In", "2g", 0, 0.5, 0.8657]], "relaxed_in": "r²SCAN", "before_relaxation": {"source": "a calculated one from the Alexandria database", "space_group": "P-4m2", "cell": {"a": 4.833, "c": 12.04}, "sites": [["Ba", "2g", 0, 0.5, 0.2523], ["Mg", "1a", 0, 0, 0], ["Ag", "1b", 0.5, 0.5, 0], ["Ag", "2g", 0, 0.5, 0.6316], ["In", "1c", 0.5, 0.5, 0.5], ["In", "1d", 0, 0, 0.5], ["In", "2g", 0, 0.5, 0.866]]}}, "notes_on_the_results": {"notes": ["No lower state came from starting with parallel spins."]}, "run_times": {"relaxation_and_ground_state": ["The learned potential PET-MAD, first guess at the structure, which DFT may not use (10 atoms): 12 s on 4 vCPUs (AMD EPYC).", "r²SCAN single point, 5 runs (10 atoms): from 17 s (128 k-points, light settings) to 50 s (300 k-points) on 4 vCPUs (Intel Xeon), summing to 2.9 min.", "r²SCAN relaxation (10 atoms, 128 k-points, 3 steps): 44 s on 4 vCPUs (Intel Xeon).", "r²SCAN relaxation (10 atoms, 300 k-points, 6 steps): 29 s on 16 vCPUs (Intel Xeon).", "r²SCAN single point with band energies (10 atoms, 192 k-points, bands at 104 k-points): 23 s on 16 vCPUs (Intel Xeon).", "Together these used 29 vCPU-minutes."]}}